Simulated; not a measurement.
{"formula": "Mg7Ag2Zn2", "space_group": "Imm2", "property": "electric field gradients and quadrupole couplings", "method": {"name": "r²SCAN", "program": "dft", "known_error": "In our tests on 74 crystals, 83 quadrupole couplings of various elements lay typically 10% from the measured ones, and within 25% four times in five, though small ones can be far off."}, "notes": ["The gradients are for atoms at rest. Vzz is the tensor's principal value of largest size. A coupling is the size of eQVzz/h, for the isotope's tabulated quadrupole moment Q (Stone, IAEA, INDC(NDS)-0833, 2021). A site's number counts its element's sites in the structure's order."], "caution": "Some of these results are doubtful; see the notes after them.", "values": {"sites": {"Mg1": {"Vzz_1e21_V_per_m2": 1.32, "asymmetry": 0.47, "isotope": "25Mg", "quadrupole_coupling_size_MHz": 6.37, "highest_NQR_line_MHz": 1.84}, "Mg2": {"Vzz_1e21_V_per_m2": -0.3, "asymmetry": 0.61, "isotope": "25Mg", "quadrupole_coupling_size_MHz": 1.44, "highest_NQR_line_MHz": 0.408}, "Mg3": {"Vzz_1e21_V_per_m2": -0.86, "asymmetry": 0.12, "isotope": "25Mg", "quadrupole_coupling_size_MHz": 4.15, "highest_NQR_line_MHz": 1.24}, "Mg4": {"Vzz_1e21_V_per_m2": 1.03, "asymmetry": 0.4, "isotope": "25Mg", "quadrupole_coupling_size_MHz": 4.98, "highest_NQR_line_MHz": 1.45}, "Ag": {"Vzz_1e21_V_per_m2": 1.32, "asymmetry": 0.35}, "Zn1": {"Vzz_1e21_V_per_m2": 3.42, "asymmetry": 0.87, "Vzz_axis": "along a", "isotope": "67Zn", "quadrupole_coupling_size_MHz": 10.1, "highest_NQR_line_MHz": 2.73}, "Zn2": {"Vzz_1e21_V_per_m2": 2.92, "asymmetry": 0.26, "Vzz_axis": "along a", "isotope": "67Zn", "quadrupole_coupling_size_MHz": 8.62, "highest_NQR_line_MHz": 2.55}}}, "structure": {"cell": {"a": 3.127, "b": 15.407, "c": 9.081}, "sites": [["Mg", "2a", 0, 0, 0], ["Mg", "4d", 0, 0.1006, 0.4506], ["Mg", "4d", 0, 0.3305, 0.6641], ["Mg", "4d", 0, 0.3521, 0.256], ["Ag", "4d", 0, 0.2485, 0.9515], ["Zn", "2a", 0, 0, 0.7009], ["Zn", "2b", 0, 0.5, 0.7557]], "relaxed_in": "r²SCAN", "starting_structure": "a calculated one from the Alexandria database"}, "ground_state": {"method": "r²SCAN", "program": "dft", "energy_above_hull_meV_per_atom": 86, "magnetic_order": "none"}, "notes_on_the_results": {"notes": ["At Zn2, a coarser mesh of k-points changes the gradient by 13%.", "At Mg1, Mg2, Mg3, Mg4 and Ag, a coarser mesh of k-points may change the gradient by up to a quarter, or by 0.04 × 10²¹ V/m² where it is small.", "Where the asymmetry is near 1, Vzz's sign and axis say little."]}, "run_times": {"this_property": ["r²SCAN single point with electric field gradients (11 atoms, 900 k-points): 23 s on 16 vCPUs (AMD EPYC).", "r²SCAN single point with electric field gradients (11 atoms, 432 k-points): 46 s on 4 vCPUs (AMD EPYC).", "Together these used 9.2 vCPU-minutes."]}}